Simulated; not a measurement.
{"formula": "LiSrAcS3", "space_group": "P2_1/m", "property": "refractive index and optical absorption", "method": {"name": "r²SCAN+rVV10 by independent particles, moved to HSE06's gap, without excitons, local fields, phonons or spin–orbit coupling", "program": "dft", "known_error": "In our tests on 54 crystals with direct gaps over 1.2 eV, it missed the refractive index measured below the gap by 3% on average, while Abbe numbers were about a quarter too high, and absorption near the edge was often only half the measured."}, "notes": ["The onsets share the error of HSE06's gap. In our tests on 150 semiconductors to which it gave 1 to 4 eV, HSE06 missed the measured gap by 0.3 eV on average, and was up to about 1 eV too narrow in ionic ones.", "The remaining notes are on the crystal's structure and ground state.", "The gap in r²SCAN+rVV10 is typically 20 to 30% too narrow, by our tests."], "structure": {"cell": {"a": 8.721, "b": 4.165, "c": 8.729, "beta": 97.95}, "sites": [["Li", "2e", 0.0821, 0.25, 0.0821], ["Sr", "2e", 0.7167, 0.25, 0.1589], ["Ac", "2e", 0.6883, 0.25, 0.655], ["S", "2e", 0.0085, 0.25, 0.8121], ["S", "2e", 0.3393, 0.25, 0.5919], ["S", "2e", 0.3607, 0.25, 0.1118]], "relaxed_in": "r²SCAN+rVV10", "starting_structure": "a calculated one from the Alexandria database"}, "values": {"refractive_index_at_long_wavelengths": 2.16, "electronic_permittivity": 4.66, "refractive_index_at_589_nm": 2.25, "refractive_index_at_589_nm_by_polarisation": {"at 30° from a": 2.21, "along b": 2.26, "at 38° from c": 2.27}, "birefringence_at_long_wavelengths": 0.053, "birefringence_at_589_nm": 0.059, "abbe_number": 17, "onset_of_direct_absorption_at_1_per_μm_eV": 3.52, "onset_above_band_gap_eV": 0.77, "onset_of_direct_absorption_at_10_per_μm_eV": 4.18, "direct_absorption_at_589_nm_per_μm": 0, "efficiency_of_an_ideal_solar_cell_0.5_μm_thick_by_direct_absorption_percent": 1.8}, "ground_state": {"method": "r²SCAN+rVV10", "program": "dft", "energy_above_hull_meV_per_atom": 99, "magnetic_order": "none"}, "notes_on_the_results": {"notes": ["Every transition is moved up by 0.53 eV, which makes the least direct gap 2.79 eV, as in HSE06. The band gap in HSE06 is 2.75 eV, and without phonons nothing is absorbed between the two.", "The transition across r²SCAN+rVV10's least direct gap, at Γ, is forbidden or nearly so: its Kane energy 2|p|²/m is under 0.01 eV. The first transition at that point whose mean Kane energy is 1 eV or more lies 0.84 eV higher.", "Direct absorption that is under 1 per μm, but can still matter in a thick piece, begins at the least direct gap of 2.79 eV.", "Some polarisation reaches 1 per μm at 3.15 eV, and at 3.70 eV all of them do, a spread of 0.55 eV. The first polarisation lies at 10° from a and the last at 39° from c, 69° apart.", "Up to 10 eV, the mean ε₂, smoothed by 0.1 eV, has a peak of 8.1 at 6.7 eV.", "Sunlight (AM1.5G) offers 3.5 mA/cm² above the band gap of 2.75 eV, of which a film 500 nm thick on a mirror, with no reflection at its front, absorbs 0.8. With only the radiative loss of a perfect absorber with that gap, a film's efficiency would be 1.8%."]}, "run_times": {"this_property": ["HSE06 single point with band energies (12 atoms, 36 k-points, bands at 6 k-points): 38 s on 16 vCPUs (Intel Xeon).", "r²SCAN+rVV10 single point with independent-particle optics, 2 runs (12 atoms, 60 k-points): 20 s (1 k-point for the optics, 56 empty bands) and 4.9 min (91 empty bands, k·p interpolation between the k-points) on 4 vCPUs (AMD EPYC).", "Together these used 31 vCPU-minutes."]}}